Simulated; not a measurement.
{"formula": "Na2CuCl4", "space_group": "C2/m", "property": "magnetic ground state among collinear orders", "method": {"name": "r²SCAN", "program": "dft", "known_error": "On insulators without a U in our tests, it told rightly whether a magnet has a net moment or is an antiferromagnet in 124 of 135, missed measured ordered moments by 0.4 μB on average, and gave an order to 9 of 22 that really have none. Its competing phases and elements may have used any of our builds. Put on one zero, their energies agreed within 0.13 meV per atom in nine of ten, but about one magnetic run in fifty ended in another state."}, "notes": ["The moments are spins alone, and a site's is that within a sphere whose radius is about 0.4 of its atom's shortest bond.", "A label such as Cl1 counts that element's sites, in the structure's order."], "caution": "Some of these results are doubtful; see the notes after them.", "structure": {"cell": {"a": 7.971, "b": 10.732, "c": 3.891, "beta": 90.79}, "sites": [["Na", "4e", 0.25, 0.25, 0], ["Cu", "2c", 0, 0, 0.5], ["Cl", "4h", 0, 0.218, 0.5], ["Cl", "4i", 0.2206, 0, 0.8797]], "relaxed_in": "r²SCAN", "starting_structure": "a calculated one, made by putting other elements into a structure from the Materials Project or the Crystallography Open Database and relaxing it with the learned potential PET-OMat"}, "values": {"magnetic_order": "antiferromagnetic", "kind_of_order_is_decided_in_this_method": true, "net_moment_μB_per_formula_unit": 0.0, "site_moments_μB": {"Cu": [0.59, -0.59], "Cl1": [0.08, -0.08], "Cl2": [0.08, -0.08]}, "list_of_orders": [{"order": "the ground state's order (spins opposed in all of the Cu–Cu pairs at 3.89 Å and none at 6.68 Å)", "energy_meV_per_magnetic_atom": -1.3}, {"order": "spins opposed in none of the Cu–Cu pairs at 3.89 Å and all at 6.68 Å", "energy_meV_per_magnetic_atom": -1.3}, {"order": "spins opposed in none of the Cu–Cu pairs at 3.89 Å and half at 6.68 Å", "energy_meV_per_magnetic_atom": -0.8}, {"order": "spins opposed in all of the Cu–Cu pairs at 3.89 Å and half at 6.68 Å", "energy_meV_per_magnetic_atom": -0.6}, {"order": "parallel spins", "energy_meV_per_magnetic_atom": 0}]}, "ground_state": {"method": "r²SCAN", "program": "dft", "energy_above_hull_meV_per_atom": 17}, "notes_on_the_results": {"notes": ["By their coarse meshes of k-points, the list's energies can be several meV off.", "Spins are opposed in all of the Cu–Cu pairs at 3.89 Å. The spins form alternating (001) layers, 3.9 Å apart.", "This is the lowest state found from seven collinear starts. The list's distances and energies, per Cu, are from rougher runs with fewer k-points, on the structure relaxed from parallel spins. With the full k-points, and relaxed only where that promised a gain, this state lies 1.3 meV per Cu below parallel spins. Relaxing this order promised next to no gain, so its structure is the one to which the parallel start relaxed. The list leaves out further states, from −0.4 up.", "Without a U, the gap in r²SCAN of a compound with moments on an open d shell can be several times too narrow."]}}